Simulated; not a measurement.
{"formula": "BaBiO(BO3)", "space_group": "Pnma", "property": "band gap", "method": {"name": "HSE06, without phonons or spin–orbit coupling, but for the values that name the coupling", "program": "dft", "known_error": "In our tests on 56 compounds of Tl, Pb or Bi, HSE06 without spin–orbit coupling missed the measured gap by 0.5 eV on average, and was usually too wide."}, "notes": ["HSE06's band edges were sought on its k-mesh, at points where the ground state's bands lie at or near their edges, and where its own levels pointed to a narrower gap. So a place that symmetry doesn't fix is usually taken from those bands, and is only rough.", "The change that spin–orbit coupling makes to the gap is from HSE06 made self-consistent with it.", "In our tests on 16 gaps under 4 eV, HSE06 with the coupling was 0.2 eV narrower than measured on average, and it can be 1 eV narrower in an ionic crystal.", "Coordinates of k are in the reciprocal axes of the conventional cell."], "values": {"band_gap_eV": 5.0, "gap_type": "indirect", "valence_top_at": "near k = (0.26, 0.5, 0)", "conduction_bottom_at": "near k = (0.33, 0, 0)", "least_direct_gap_eV": 5.13, "least_direct_gap_at": "near k = (0.3, 0, 0)", "band_gap_with_spin_orbit_eV": 4.75, "least_direct_gap_with_spin_orbit_eV": 4.86}, "structure": {"cell": {"a": 8.648, "b": 5.15, "c": 9.715}, "sites": [["Ba", "4c", 0.0069, 0.25, 0.184], ["Bi", "4c", 0.1936, 0.25, 0.562], ["B", "4c", 0.2987, 0.25, 0.9429], ["O", "4c", 0.311, 0.25, 0.0853], ["O", "4c", 0.4241, 0.25, 0.5839], ["O", "8d", 0.2066, 0.5141, 0.3771]], "relaxed_in": "r²SCAN", "starting_structure": "a calculated one from the Materials Project"}, "ground_state": {"method": "r²SCAN", "program": "dft", "energy_above_hull_meV_per_atom": 0, "band_gap_eV": 4.16, "band_gap_with_spin_orbit_eV": 3.94, "magnetic_order": "none"}, "run_times": {"this_property": ["HSE06 single point with band energies, 2 runs (28 atoms, bands at 4 k-points): 28 s (8 k-points) and 34 s (18 k-points) on 16 vCPUs (AMD EPYC).", "HSE06+SOC single point with band energies (28 atoms, 8 k-points, bands at 4 k-points): 2.4 min on 32 vCPUs (AMD EPYC).", "Together these used 94 vCPU-minutes."]}}